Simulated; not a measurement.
{"formula": "Ni4Rh2Pt3", "space_group": "C2/m", "property": "Bader charges", "method": {"name": "r²SCAN, with Bader's analysis of the density", "program": "our DFT code", "known_error": "In our tests on over 100 crystals, our DFT code's and VASP's mean charges of an element differed by 0.01 e in the median, and by about 0.3 e at most, in perchlorates, where our DFT code's match a calculation with all the electrons."}, "notes": ["A Bader charge is not an oxidation state: in a salt it's usually smaller, and in an alloy it also counts how the atoms share the space.", "Our own script averages the atoms' charges, and gives any maximum of the density on a bond between two like atoms of a non-metal or metalloid to those atoms.", "Electrons between the atoms, as in an electride, count as an atom's unless the density has a maximum there.", "The values leave out spin–orbit coupling.", "The remaining notes are on the crystal's structure and ground state.", "The magnetic orders were compared without spin–orbit coupling, which is strong on Rh, and can change which is lowest.", "r²SCAN can give a metal moments that are too large, or that the real one lacks, and can choose the wrong order."], "values": {"mean_charges_e": {"Ni": 0.33, "Rh": 0.03, "Pt": -0.45}, "mean_basin_volumes_Å3": {"Ni": 10.4, "Rh": 13.7, "Pt": 16.4}}, "structure": {"cell": {"a": 11.281, "b": 3.725, "c": 5.909, "beta": 108.09}, "sites": [["Ni", "4i", 0.2219, 0, 0.3332], ["Ni", "4i", 0.4418, 0, 0.6682], ["Rh", "4i", 0.3318, 0, 0.9966], ["Pt", "2a", 0, 0, 0], ["Pt", "4i", 0.1145, 0, 0.6545]], "relaxed_in": "r²SCAN", "starting_structure": "a calculated one from the Alexandria database"}, "ground_state": {"method": "r²SCAN", "program": "our DFT code", "energy_above_hull_meV_per_atom": 35, "magnetic_order": "ferromagnetic"}, "run_times": {"this_property": ["Our DFT code, r²SCAN single point with Bader charges (9 atoms, 784 k-points, spin-polarised): 2.7 min on 16 vCPUs (Intel Xeon)."]}}